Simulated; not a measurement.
{"formula": "C6H4N4O3Zn", "space_group": "P2_1/c", "property": "refractive index and optical absorption", "method": {"name": "r²SCAN+rVV10 by independent particles, moved to HSE06's gap, without excitons, local fields, phonons or spin–orbit coupling", "program": "dft", "known_error": "In our tests on 54 crystals with direct gaps over 1.2 eV, it missed the refractive index measured below the gap by 3% on average, while Abbe numbers were about a quarter too high, and absorption near the edge was often only half the measured."}, "notes": ["Local fields would lower the index and the absorption most for light polarised perpendicular to its layers. In our tests on four layered semiconductors, that index less the one within the layers was 0.2 to 0.6 too high, so a large birefringence may be half the real one, and a small one many times too small or of the wrong sign.", "Coordinates of k are in the reciprocal axes of the conventional cell.", "The remaining notes are on the crystal's structure and ground state.", "r²SCAN makes azides too stable beside N₂. So an azide can seem stable though the real one would release energy by giving off N₂.", "The gap in r²SCAN+rVV10 is typically 20 to 30% too narrow, by our tests."], "values": {"refractive_index_at_long_wavelengths": 1.85, "electronic_permittivity": 3.41, "refractive_index_at_589_nm": 1.9, "refractive_index_at_589_nm_by_polarisation": {"at 31° from a": 1.68, "along b": 1.86, "at 40° from c": 2.14}, "birefringence_at_long_wavelengths": 0.414, "birefringence_at_589_nm": 0.455, "abbe_number": 20, "onset_of_direct_absorption_at_1_per_μm_eV": 4.3, "onset_above_band_gap_eV": 0.08, "onset_of_direct_absorption_at_10_per_μm_eV": 4.31, "direct_absorption_at_589_nm_per_μm": 0, "efficiency_of_an_ideal_solar_cell_0.5_μm_thick_by_direct_absorption_percent": 0.0}, "structure": {"cell": {"a": 8.023, "b": 6.039, "c": 15.501, "beta": 99.05}, "sites": [["Zn", "4e", 0.0827, 0.0982, 0.2287], ["C", "4e", 0.1175, 0.6396, 0.9123], ["C", "4e", 0.1983, 0.7058, 0.5627], ["C", "4e", 0.2103, 0.6235, 0.0042], ["C", "4e", 0.3161, 0.0552, 0.5295], ["C", "4e", 0.397, 0.6174, 0.1684], ["C", "4e", 0.41, 0.0563, 0.6126], ["O", "4e", 0.0068, 0.7109, 0.3964], ["O", "4e", 0.1616, 0.5051, 0.8585], ["O", "4e", 0.2884, 0.5469, 0.699], ["N", "4e", 0.1285, 0.0899, 0.7757], ["N", "4e", 0.2472, 0.0575, 0.8327], ["N", "4e", 0.291, 0.7124, 0.6431], ["N", "4e", 0.3609, 0.022, 0.8852], ["H", "4e", 0.1207, 0.56, 0.5482], ["H", "4e", 0.3265, 0.1884, 0.484], ["H", "4e", 0.4689, 0.63, 0.2333], ["H", "4e", 0.4964, 0.1898, 0.634]], "relaxed_in": "r²SCAN+rVV10", "starting_structure": "a measured one from the Crystallography Open Database"}, "ground_state": {"method": "r²SCAN+rVV10", "program": "dft", "energy_above_hull_meV_per_atom": 365, "magnetic_order": "none"}, "notes_on_the_results": {"notes": ["Every transition is moved up by 0.96 eV, which makes the least direct gap 4.30 eV, as in HSE06. The band gap in HSE06 is 4.22 eV, and without phonons nothing is absorbed between the two.", "The transition across r²SCAN+rVV10's least direct gap, at a point near k = (0.18, 0.34, 0.42), is weak: its Kane energy 2|p|²/m is 0.19 eV, as a mean over polarisations. Several states lie at each end, and the Kane energy is summed over those at one end. The first transition at that point whose mean Kane energy is 1 eV or more lies 0.79 eV higher. But absorption is strong just above that gap, so the transition across the least direct gap doesn't describe the edge.", "Up to 11 eV, the mean ε₂, smoothed by 0.1 eV, has peaks of 3.5 at 5.1 eV, 5.2 at 6.3 eV and 1.6 at 8.4 eV.", "The onsets share the error of HSE06's gap. In our tests on crystals other than halides to which it gave 4 to 6 eV, HSE06 missed 14 measured band gaps by 0.4 eV on average, nearly always too narrow, and 28 edges of absorption by as much, either way."]}, "run_times": {"this_property": ["HSE06 single point with band energies (72 atoms, 9 k-points, bands at 10 k-points): 70 s on 16 vCPUs (AMD EPYC).", "r²SCAN+rVV10 single point with independent-particle optics (72 atoms, 24 k-points, 333 bands, k·p interpolation between the k-points): 63 s on 16 vCPUs (AMD EPYC).", "r²SCAN+rVV10 single point with independent-particle optics (72 atoms, 24 k-points, 1 k-point for the optics, 102 empty bands): 58 s on 16 vCPUs (AMD EPYC).", "Together these used 51 vCPU-minutes."]}}